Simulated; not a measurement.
{"property": "local vibrational modes of a defect", "host": "bulk 2H-WS₂", "formula": "WS2", "defect": "C on a site of S paired with a vacancy of S", "symbol": "C_S–v_S", "charge": "-1", "space_group_of_the_host": "P6_3/mmc", "series": ["Local modes of C on a site of S paired with another defect, in bulk 2H-WS₂", "Local modes of C_S–v_S in bulk 2H-WS₂, by charge", "Local modes of C_S–v_S(-1) across hosts"], "method": "Every value is calculated by DFT, and not measured, in the plane-wave PAW program VASP 6.6.1, and is in the meta-GGA r²SCAN unless it's under another method's name. The cell has 72 sites, on the measured lattice (Schutte et al., Journal of Solid State Chemistry, 1987, doi:10.1016/0022-4596(87)90057-0), with one mean-value k-point, a cutoff of 500 eV and the PAW files C_GW_new, S_GW and W_sv_GW. Its charge has a uniform background, and its forces no correction for that. Each run began with a rough one in PBEsol, from neutral atoms, whose mismatch in charge can set off a BRMIX warning there. The form and spin that it starts from were the lowest at this charge in HSE06, in a search of many sites, shapes and spins in our DFT code, on an earlier build, in which this charge is stable for some Fermi levels. That leaves out states whose carrier spreads into the host's bands. Such a search misses a lower form in about 4% of cases. r²SCAN relaxed that start, and moved the light atom (C#1) by ±0.02 Å along three axes. The other force constants began as the perfect supercell's in r²SCAN, with guessed springs for new bonds. Those that a local mode needs were then calculated, by further moves along it, until at least 95% of it lay along calculated moves. That analysis is by our own code. To compare methods, the screened hybrid HSE06 and the GGAs PBEsol and RPBE were each set to relax the defect in that cell, and to move it there along the highest of those modes, up to three (only the highest of a degenerate set), allowing for a small change in their shape. All keep that one lattice. Each method's own would change its values. There is no dispersion term, spin–orbit coupling, temperature or zero-point expansion of the lattice.", "lab_check": "For modes of heavier atoms, r²SCAN passed a check against 45 measured lines in semiconductors, with none in an oxide. It found no mode for one. Its harmonic values of the rest were 2.0% off on average and 9% at worst, and its changes between defects in one host were 8% off, with the right sign in 269 of the 270 that were over 3%. HSE06 was about 2% off, and PBEsol and RPBE 3 to 4% too low. Over both H and heavier atoms, 45 isotope shifts were 4.6% off. Most of the measured lines were read in abstracts, reviews and tables, and no mode in a gap of the host's bands was among them.", "known_error": "In 95 defects in oxides, nitrides and other crystals with wide gaps, a cell of about twice this size changed local modes by 0.5% on average and 2.6% at most, but for one that relaxed otherwise. A 2×2×2 k-mesh changed those of about 120 defects by 0.2% on average and 3% at most. Harder PAW files at 950 eV changed 115 defects' modes by 0.5% on average and 7% at most. Moving every atom changed three defects' by at most 0.2%. A mode near a band's edge can count as local in one cell and not in another, and one can be missed if it's weakly localised, above all in a gap, or if it lies mostly on a displaced neighbour. Under 1,000 cm⁻¹ HSE06's values, which come from its forces, are now and then rough. ", "definitions": "A local mode here lies outside the perfect crystal's phonon bands (over 1% above their top, or in a gap and 2.5% clear of them), and has at least 30% of its kinetic energy on the light atoms and their neighbours. The defect's other atoms may have modes of their own, which are given apart, and only where they were calculated and lie over 2% above the bands. The point group is that of the atoms within about 3 Å of the defect, to 0.05 Å. Modes that it makes degenerate are given as one, at their mean, since the cell's shape and its k-points can split them, and can lower the point group too. Wavenumbers are harmonic unless they're called anharmonic, and are for each element's commonest isotope. Whether a mode shows in infrared absorption or Raman scattering isn't calculated. A light atom's force constants and own wavenumbers are with every other atom held, along its three principal axes, and aren't lines of a spectrum. Its quartiles are those of the wavenumbers among which its kinetic energy along that axis is shared once all atoms move. Inside the host's bands these are rough, since they rest mostly on the perfect crystal's force constants, and are no sharp lines. A small v is a vacancy.", "notes": ["Its unpaired electrons lie otherwise than in the search."], "structure_in_r²SCAN": {"shape": "One C lies 0.83 Å from a 3-fold site of S, with 3 W at 1.96 to 1.97 Å. A 3-fold site of S is empty, 2.30 Å from the C.", "point_group": "Cs, but within 0.15 Å of C3v", "atoms_Å": {"C#1": "0.000 0.000 0.000", "W#2": "1.560 -0.933 -0.744", "W#3": "-1.551 -0.990 -0.704", "W#4": "0.049 1.850 -0.686"}, "largest_force_left_eV/Å": 0.007}, "electrons_in_r²SCAN": {"net_spin_μB": 1, "moments_in_the_atoms'_spheres_μB": {"W#3": 0.3, "W#4": 0.43}, "least_gap_within_one_spin_at_the_k_point_eV": 0.48, "energies_of_other_net_spins_above_it_unrelaxed_eV": {"3 μB": 1.14}}, "top_of_the_host's_phonon_bands_in_r²SCAN": "449 cm⁻¹, from the force constants of a perfect cell of 120 sites. Those lack the long-range field of the longest longitudinal optical waves, which may lie higher, or in a gap. Without that field a gap among the optical bands can also close, and a mode in it then isn't listed.", "local_modes": [{"r²SCAN_wavenumber_cm⁻¹": 776, "degeneracy": 1, "lies": "73% above the host's phonon bands", "shares_of_its_kinetic_energy": {"C#1": 0.96}, "moves_for_a_longest_of_1": {"C#1": "0.51 0.86 0.02"}, "changes_of_bonds_with_those_moves": {"C#1–W#3": 0.87, "C#1–W#4": -0.84}, "direction_of_C#1's_move": "89° from the c axis", "isotopes_in_r²SCAN": [{"change": "¹³C in place of ¹²C at C#1", "wavenumber_cm⁻¹": 747, "shift_cm⁻¹": -29.4}], "by_method_cm⁻¹": {"r²SCAN": 776, "HSE06": 784, "PBEsol": 764, "RPBE": 760}, "methods'_range_as_%_of_their_mean": 3.1}, {"r²SCAN_wavenumber_cm⁻¹": 771, "degeneracy": 1, "lies": "72% above the host's phonon bands", "motion": "It mainly stretches W#2–C#1.", "shares_of_its_kinetic_energy": {"C#1": 0.96, "W#2": 0.03}, "moves_for_a_longest_of_1": {"C#1": "-0.86 0.51 0.05"}, "changes_of_bonds_with_those_moves": {"C#1–W#2": 0.99, "C#1–W#3": -0.42, "C#1–W#4": -0.45}, "direction_of_C#1's_move": "87° from the c axis", "isotopes_in_r²SCAN": [{"change": "¹³C in place of ¹²C at C#1", "wavenumber_cm⁻¹": 742, "shift_cm⁻¹": -29.2}], "by_method_cm⁻¹": {"r²SCAN": 771, "HSE06": 774, "PBEsol": 750, "RPBE": 747}, "methods'_range_as_%_of_their_mean": 3.6}, {"r²SCAN_wavenumber_cm⁻¹": 552, "degeneracy": 1, "lies": "23% above the host's phonon bands", "shares_of_its_kinetic_energy": {"C#1": 0.87, "W#4": 0.04, "W#3": 0.04, "W#2": 0.03}, "moves_for_a_longest_of_1": {"C#1": "0.04 -0.05 1.00", "W#3": "-0.04 -0.02 -0.03", "W#4": "0.00 0.04 -0.03"}, "changes_of_bonds_with_those_moves": {"C#1–W#2": 0.37, "C#1–W#3": 0.42, "C#1–W#4": 0.44}, "direction_of_C#1's_move": "3° from the c axis", "isotopes_in_r²SCAN": [{"change": "¹³C in place of ¹²C at C#1", "wavenumber_cm⁻¹": 533, "shift_cm⁻¹": -18.7}], "by_method_cm⁻¹": {"r²SCAN": 552, "HSE06": 557, "PBEsol": 548, "RPBE": 557}, "methods'_range_as_%_of_their_mean": 1.6}], "light_atoms_in_r²SCAN": [{"atom": "C#1", "neighbours_Å": {"W#2": 1.964, "W#3": 1.97, "W#4": 1.973}, "principal_axes": [{"axis": "0.47 0.88 0.02", "force_constant_eV/Å²": 25.7, "own_wavenumber_cm⁻¹": 763, "quartiles_cm⁻¹": [780, 780, 780]}, {"axis": "-0.88 0.46 0.05", "force_constant_eV/Å²": 25.3, "own_wavenumber_cm⁻¹": 757, "quartiles_cm⁻¹": [770, 770, 770]}, {"axis": "-0.04 0.04 -1.00", "force_constant_eV/Å²": 12.0, "own_wavenumber_cm⁻¹": 522, "quartiles_cm⁻¹": [550, 550, 550]}]}], "bonds_by_method_Å": {"mean from C#1 to W#2, W#3 and W#4": {"r²SCAN": 1.969, "HSE06": 1.967, "PBEsol": 1.974, "RPBE": 1.98}}, "host_crystal": {"primitive_cell_Å": ["3.1530 0.0000 0.0000", "-1.5765 2.7306 0.0000", "0.0000 0.0000 12.3230"], "supercell_matrices": {"72 sites": [[-2, 2, 0], [-4, -2, 0], [1, 0, 1]]}}, "run_times": ["r²SCAN relaxation, force constants and local modes, in VASP, in the small cell (71 atoms): 6,753 s on 16 vCPUs (AMD EPYC).", "HSE06 relaxation and displacements, in VASP, in the small cell (71 atoms): 10,341 s on 32 vCPUs (AMD EPYC).", "PBEsol relaxation and displacements, in VASP, in the small cell (71 atoms): 2,114 s on 16 vCPUs (AMD EPYC).", "RPBE relaxation and displacements, in VASP, in the small cell (71 atoms): 1,354 s on 16 vCPUs (AMD EPYC).", "r²SCAN single point at another spin, in VASP, in the small cell (71 atoms): 243 s on 16 vCPUs (AMD EPYC)."]}